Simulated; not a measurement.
{"formula": "Sc6CSe3S2", "space_group": "C2/m", "property": "relaxed structure and formation energy", "method": {"name": "r²SCAN", "program": "dft", "known_error": "On compounds other than oxides and halides in our tests, it missed measured formation enthalpies by 0.06 eV per atom and volumes by 1.6% on average. Its competing phases and elements may have used one too. Put on one zero, their energies agreed within 0.13 meV per atom in nine of ten, but about one magnetic run in fifty ended in another state."}, "notes": ["A learned potential took the relaxation's first steps, and DFT finished it. No distortion of lower symmetry was looked for, except any that an order of spins or orbitals brings, so the crystal may be unstable against one.", "The hull is built from a list of measured and predicted phases of these elements, in the same method. Most of those were relaxed by a learned potential and then loosely by DFT, which in a few left the potential's cell as it was.", "In our tests the cohesive energies of 22 transition metals missed by 0.4 eV per atom on average, and a compound carries its elements' errors in proportion.", "The states at the Fermi level are averaged over about 0.1 eV.", "A label such as Sc1 counts that element's sites, in the structure's order.", "The formation energy is relative to hcp Sc (ferromagnetic in r²SCAN, unlike the real metal; the moments lower that metal by about 40 meV per Sc atom), graphite, trigonal Se and orthorhombic S₈.", "Our list of phases has no other structure of this formula, so none was compared."], "structure": {"cell": {"a": 6.407, "b": 11.086, "c": 6.509, "beta": 109.05}, "sites": [["Sc", "4i", 0.2279, 0, 0.7845], ["Sc", "8j", 0.2205, 0.1502, 0.2115], ["C", "2a", 0, 0, 0], ["Se", "2d", 0, 0.5, 0.5], ["Se", "4h", 0, 0.1726, 0.5], ["S", "4g", 0, 0.3341, 0]], "relaxed_in": "r²SCAN", "before_relaxation": {"source": "a calculated one from the Alexandria database", "space_group": "C2/m", "cell": {"a": 6.419, "b": 11.099, "c": 6.547, "beta": 108.99}, "sites": [["Sc", "4i", 0.2281, 0, 0.7856], ["Sc", "8j", 0.2201, 0.1502, 0.2101], ["C", "2a", 0, 0, 0], ["Se", "2d", 0, 0.5, 0.5], ["Se", "4h", 0, 0.173, 0.5], ["S", "4g", 0, 0.3341, 0]]}}, "values": {"formation_energy_eV_per_atom": -1.82, "energy_above_hull_meV_per_atom": 0, "cohesive_energy_eV_per_atom": 5.59, "band_gap_eV": 0.0, "states_at_fermi_level_per_eV_per_atom": 0.43, "unenhanced_sommerfeld_coefficient_mJ_per_K2_per_mol_of_atoms": 1.01, "density_g_per_cm3": 4.43, "volume_Å3_per_atom": 18.21, "magnetic_order": "none", "dimensions_of_bonding": 3, "is_polar": false, "nearest_neighbours_Å": {"Sc–C": 2.32, "Sc–S": 2.6, "Sc–Se": 2.7}, "neighbours": {"Sc1": "1 C at 2.33 Å, 2 S at 2.61 Å, 3 Se (2 at 2.73 and 1 at 2.93 Å) and 5 Sc (2 at 3.25, 2 at 3.33 and 1 at 3.69 Å) [ScCS₂Se₃ octahedron, angles 82 to 97°]", "Sc2": "1 C at 2.32 Å, 2 S at 2.60 Å, 3 Se (2 at 2.70 and 1 at 2.90 Å) and 5 Sc at 3.24 to 3.65 Å [ScCS₂Se₃ octahedron, angles 81 to 97°]", "C": "6 Sc (4 at 2.32 and 2 at 2.33 Å)", "Se1": "6 Sc (4 at 2.70 and 2 at 2.93 Å)", "Se2": "6 Sc (2 at 2.70, 2 at 2.73 and 2 at 2.90 Å)", "S": "6 Sc (4 at 2.60 and 2 at 2.61 Å)"}, "lowest_mixture_of_other_formulas": [{"formula": "Sc2SeS", "space_group": "P6_3/mmc", "share_of_atoms": 0.5, "formation_energy_eV_per_atom": -2.017, "structure_is_by_analogy": true}, {"formula": "Sc6C2Se3S", "space_group": "C2/m", "share_of_atoms": 0.5, "formation_energy_eV_per_atom": -1.618, "structure_is_from": "Alexandria"}], "energy_above_that_mixture_meV_per_atom": -2}, "notes_on_the_results": {"notes": ["Through its 1 C, 3 Se and 2 S, each Sc shares edges with 12 Sc, and corners with 6 Sc (Sc–C/S/Se–Sc 169 to 180°).", "The relaxed crystal is itself among the listed phases, one from Alexandria.", "No lower state came from starting with parallel or opposed spins."]}, "run_times": {"relaxation_and_ground_state": ["The learned potential PET-MAD, first guess at the structure, which DFT may not use (12 atoms): 12 s on 4 vCPUs (Intel Xeon).", "r²SCAN single point, 2 runs (12 atoms): 14 s (36 k-points, spin-polarised) and 18 s (160 k-points, light settings) on 4 vCPUs (AMD EPYC).", "r²SCAN single point, 9 runs: from 10 s (12 atoms, 160 k-points, spin-polarised, light settings) to 17 s (24 atoms, 80 k-points, spin-polarised, light settings) on 16 vCPUs (AMD EPYC), summing to 2.0 min.", "r²SCAN relaxation (12 atoms, 192 k-points, 4 steps): 16 s on 16 vCPUs (AMD EPYC).", "r²SCAN single point with band energies (12 atoms, 6×6×6 k-mesh, bands at 282 k-points): 15 s on 16 vCPUs (AMD EPYC).", "Together these used 43 vCPU-minutes."]}}